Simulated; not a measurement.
{"formula": "Nb6Mo5Rh", "space_group": "Immm", "property": "Bader charges", "method": {"name": "r²SCAN, with Bader's analysis of the density", "program": "our DFT code", "known_error": "In our tests on over 100 crystals, our DFT code's and VASP's mean charges of an element differed by 0.01 e in the median, and by about 0.3 e at most, in perchlorates, where our DFT code's match a calculation with all the electrons."}, "notes": ["Sites are numbered by element in the order of the structure's list, and are given only where an element's atoms differ by 0.05 e or more.", "A Bader charge is not an oxidation state: in a salt it's usually smaller, and in an alloy it also counts how the atoms share the space.", "Our own script averages the atoms' charges, and gives any maximum of the density on a bond between two like atoms of a non-metal or metalloid to those atoms.", "Electrons between the atoms, as in an electride, count as an atom's unless the density has a maximum there."], "structure": {"cell": {"a": 4.539, "b": 6.414, "c": 13.634}, "sites": [["Nb", "4g", 0, 0.2464, 0], ["Nb", "8l", 0, 0.2517, 0.3324], ["Mo", "2b", 0, 0.5, 0.5], ["Mo", "4i", 0, 0, 0.1668], ["Mo", "4j", 0.5, 0, 0.3359], ["Rh", "2c", 0.5, 0.5, 0]], "relaxed_in": "r²SCAN", "starting_structure": "a calculated one from the Alexandria database"}, "values": {"mean_charges_e": {"Nb": 0.7, "Mo": -0.56, "Rh": -1.4}, "charges_of_unlike_sites_e": {"Nb1": 0.74, "Nb2": 0.68}, "mean_basin_volumes_Å3": {"Nb": 14.7, "Mo": 18.1, "Rh": 19.7}}, "ground_state": {"method": "r²SCAN", "program": "our DFT code", "energy_above_hull_meV_per_atom": 0, "magnetic_order": "none"}, "run_times": {"this_property": ["Our DFT code, r²SCAN single point with Bader charges (12 atoms, 480 k-points): 15 s on 16 vCPUs (AMD EPYC)."]}}